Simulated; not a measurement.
{"property": "adsorption energy", "adsorbate": "ZnMe2", "adsorbate_name": "dimethylzinc", "adsorbate_formula": "C2H6Zn", "surface": "a free monolayer of MoS₂", "definition": "The energy of the slab with one adsorbate, less those of the relaxed clean slab and the free adsorbate, so that a negative one means binding. It has no zero-point, thermal or spin–orbit term.", "method": "Plane-wave PAW DFT, with a dipole correction and Gaussian smearing of 0.01 eV, extrapolated to none. r²SCAN+rVV10 relaxed the slabs at a cutoff of 570 eV with a shifted 2×2 mesh. rev-vdW-DF2, RPBE-D3, HSE06-D3 and ωB97M-V are self-consistent single points on those structures, at 510 eV (570 for ωB97M-V). D3 is the dftd3 library's, with zero damping for RPBE and Becke–Johnson damping for HSE06. The free adsorbate is in a box, at Γ, relaxed from a conformer that the learned potential OrbMol chose. The DFT code's cutoffs are the middle of a smooth edge, and its single points have its search for lower electronic states. The slab's runs have no spin, and that with the adsorbate was tested for a magnetic state.", "slab": "The sheet has the bulk crystal's lattice, and one atom is held so that it can't drift. Its cell has 32 S and 16 Mo, and one adsorbate on one side, which is 0.72 per nm².", "search": "The learned potential PET-MAD with D3 proposed poses from 80 starts and 48 further moves. DFT took a few steps in 10 trials, and went on to relax 4. The search was for the whole molecule, and didn't look for its reactions, whose products may lie much lower. Starts were put in contact, so a barrier may lie between the gas and a structure here.", "known_errors": "Against 9 measured energies of hydrocarbons, N₂ and CO on graphite or graphene, r²SCAN+rVV10 passed our check. It missed them by 0.01 eV on average (3% of their mean), and changes between like cases by 0.02 eV (7%). The other methods' errors in the energies were 6% in rev-vdW-DF2 and 6% in RPBE-D3. None of those adsorbates had Zn, so this case counts as unchecked. In 76 adsorptions of molecules on silicon and, less often, its oxide and nitride, mostly weak ones, the mean differences from our values corrected to CCSD(T) were 8% (0.05 eV) for r²SCAN+rVV10, 10% for rev-vdW-DF2, 12% for ωB97M-V, 15% for RPBE-D3 and 17% for HSE06-D3. In 70 random cases, two searches that were at least as thorough as this one differed by over 0.05 eV in five (by up to 1.2 eV, or about 50%), and in a sixth only one of them found a minimum with the molecule whole. So a lower structure is missed in a few per cent or more. In 25 cases, 1.3 to 2 times the area moved the energy by 0.02 eV on average (1%), and 0.19 at most. In 27 cases on nine crystalline faces, a slab half as thick again moved it by 0.01 eV on average (1%) and 0.08 at most, but on rutile TiO₂(110) the thickness moved it by up to 0.3 eV (12%).", "adsorption_energy_eV": {"r²SCAN+rVV10": -0.35, "rev-vdW-DF2": -0.31, "RPBE-D3": -0.41, "HSE06-D3": -0.52, "ωB97M-V": -0.39}, "agreement": "The 5 functionals agree on the sign. They span 0.21 eV, or 60% of r²SCAN+rVV10's value.", "in_r²SCAN+rVV10": {"geometry": {"about": "A bond here is a distance within 0.4 Å of the sum of two covalent radii, or 0.3 Å with H.", "binding": "No atom of it is within bonding distance of the surface, and it has no ordinary hydrogen bond.", "pair_that_comes_nearest_to_a_bond_ang": {"adsorbate Zn to surface S": 3.25}, "height_of_its_lowest_Zn_over_the_outermost_S_ang": 3.19, "largest_move_in_the_slab_but_for_H_ang": {"S": 0.01}, "shortest_distance_to_its_periodic_images_ang": 7.98}, "parts_of_the_energy_eV": {"straining_the_slab": 0.0, "straining_the_adsorbate": 0.01, "joining_the_two_in_those_shapes": -0.36}, "rVV10's_term_within_the_whole_eV": -0.24, "bader_charges_e": {"net_on_the_adsorbate's_atoms": 0.0}, "dipole_of_the_free_adsorbate_debye": 0.0, "shift_of_the_vacuum_level_on_adsorption_eV": 0.02, "structure": {"about": "In Å, from the slab's nearest atom, with z along the outward normal.", "cell_ang": [[12.693, 0.0, 0.0], [-6.346, 10.992, 0.0], [0.0, 0.0, 24.0]], "adsorbate": ["Zn 1.37 2.12 3.19", "C 3.28 2.27 3.26", "H 3.64 2.22 4.29", "H 3.62 3.22 2.84", "H 3.78 1.47 2.70", "C -0.54 1.98 3.31", "H -1.03 2.92 3.04", "H -0.94 1.20 2.66", "H -0.83 1.74 4.34"], "nearest_atoms_of_the_slab": ["S 0.00 0.00 0.00", "S 4.77 2.75 0.00", "S -1.59 2.75 -0.01", "S 3.17 0.00 0.00", "S 1.58 2.75 0.00", "S 3.17 5.50 0.00", "S -3.17 0.00 0.00", "S 6.35 0.00 0.00", "S 0.00 5.50 0.00", "Mo -1.59 0.92 -1.56"]}}, "orbital_levels_from_the_vacuum_eV": {"about": "A thin slab's edges differ from a thick crystal's, and may be those of either face. An empty level within 1.2 eV of the vacuum is left out.", "r²SCAN+rVV10": {"clean_slab_over_the_whole_zone": {"highest_filled": -6.16, "lowest_empty": -4.4}, "free_adsorbate": {"highest_filled": -6.28}, "clean_slab_on_the_mesh": {"highest_filled": -6.19, "lowest_empty": -4.34}, "with_the_adsorbate_on_the_mesh": {"highest_filled": -6.19, "lowest_empty": -4.35, "shares_of_those_on_the_adsorbate": [0.04, 0.0]}}, "HSE06": {"clean_slab_over_the_whole_zone": {"highest_filled": -6.38, "lowest_empty": -4.23}, "free_adsorbate": {"highest_filled": -6.83}, "clean_slab_on_the_mesh": {"highest_filled": -6.44, "lowest_empty": -4.16}, "with_the_adsorbate_on_the_mesh": {"highest_filled": -6.47, "lowest_empty": -4.2, "shares_of_those_on_the_adsorbate": [0.0, 0.0]}}}, "runs_below": "They are those on the slab with its adsorbate, and any that ran out of memory. The references' had like inputs, and are left out with their warnings. The first steps were stopped after six on purpose, which the DFT code can call a failure.", "run_times": ["search for poses with the learned potential PET-MAD-S 1.6.0 and D3 (57 atoms): 374 s on 16 vCPUs (Intel Xeon).", "r²SCAN+rVV10 first steps from several poses in the DFT code, 3 runs (57 atoms): 724 to 769 s each on 8 vCPUs (Intel Xeon).", "r²SCAN+rVV10 relaxation, 4 runs (57 atoms): 37 to 802 s each on 8 vCPUs (AMD EPYC, Intel Xeon).", "r²SCAN+rVV10 single point, 2 runs (57 atoms): 590 to 759 s each on 8 vCPUs (AMD EPYC).", "rev-vdW-DF2 and RPBE single points (57 atoms): 76 s on 8 vCPUs (Intel Xeon).", "HSE06 single point (57 atoms): 566 s on 8 vCPUs (AMD EPYC).", "run in the DFT code that needed more memory: 2,562 s on 8 vCPUs (Intel Xeon).", "ωB97M-V single point (57 atoms): 1,566 s on 16 vCPUs (AMD EPYC)."]}